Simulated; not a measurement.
{"formula": "Nd4Cu2O7", "space_group": "C2/m", "property": "band gap", "method": {"name": "HSE06, without phonons or spin–orbit coupling", "program": "our DFT code", "known_error": "In our tests on 80 compounds of Cu or Ag, HSE06 missed the measured gap by 0.35 eV on average, and was usually too narrow."}, "notes": ["HSE06's band edges were sought on its k-mesh, at points where the ground state's bands lie at or near their edges, and where its own levels pointed to a narrower gap. So a place that symmetry doesn't fix is usually taken from those bands, and is only rough.", "Real 4f levels can lie within the gap, and absorb light below it.", "Coordinates of k are in the reciprocal axes of the conventional cell.", "The remaining notes are on the crystal's structure and ground state.", "Nd is calculated as trivalent, with its 4f electrons held in the core, so their moment and levels are left out. Its PAW file is pslibrary's, regenerated with an added f projector that was set by agreement with VASP.", "r²SCAN binds monovalent Cu in oxides too weakly against divalent Cu and the metal, by about 0.1 eV for each Cu atom in our test against measurement. So it makes Cu₂O unstable against CuO and Cu, though the real one is stable."], "values": {"band_gap_eV": 3.21, "gap_type": "indirect", "valence_top_at": "zone-boundary point k = (0.5, 0.5, −0.5)", "conduction_bottom_at": "Γ", "least_direct_gap_eV": 3.55, "least_direct_gap_at": "near k = (0, 0.46, 0)"}, "structure": {"cell": {"a": 12.765, "b": 3.772, "c": 8.484, "beta": 109.48}, "sites": [["Nd", "4i", 0.3421, 0, 0.6812], ["Nd", "4i", 0.3573, 0, 0.1667], ["Cu", "2a", 0, 0, 0], ["Cu", "2c", 0, 0, 0.5], ["O", "2b", 0, 0.5, 0], ["O", "4i", 0.0093, 0, 0.292], ["O", "4i", 0.2534, 0, 0.8805], ["O", "4i", 0.2747, 0, 0.3846]], "relaxed_in": "r²SCAN", "starting_structure": "a calculated one from the Materials Project"}, "ground_state": {"method": "r²SCAN", "program": "our DFT code", "energy_above_hull_meV_per_atom": 38, "band_gap_eV": 1.94, "magnetic_order_without_4f_moments": "none"}, "run_times": {"this_property": ["Our DFT code, HSE06 single point with band energies (13 atoms, 60 k-points, bands at 4 k-points): 80 s on 16 vCPUs (AMD EPYC)."]}}